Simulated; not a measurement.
{"formula": "NiAu2(CN)8·8H2O", "space_group": "P-1", "property": "Mössbauer parameters", "of": {"nucleus": "197Au"}, "method": {"name": "r²SCAN+rVV10", "program": "dft", "known_error": "Those of linear gold(I) were 11 to 38% too small, and those of square-planar gold(III) up to 1.9 mm/s off, most of all where the measured one is near zero. These runs use the DFT code's usual PAW data, as the ground state did."}, "notes": ["The hyperfine field rests on the calculated magnetic order, leaves out its orbital and dipolar parts, which can be as large, and isn't given as a value. It has hardly been tested at this nucleus, and may be several times off.", "Spin–orbit coupling is left out, which can move the gradients at and beside Au. In our tests it moved some heavy elements' by next to nothing, and Bi's in Bi₂Se₃ by over half.", "The gradients are those of the magnetic state, whose order, uneven filling of the orbitals or slight distortion can give a site a gradient or an asymmetry that the structure's symmetry forbids.", "The line was fitted to shifts from −1.47 to +2.45 mm/s, so one outside that range may be further off.", "The remaining notes are on the crystal's structure and ground state.", "Without a U, the gap in r²SCAN+rVV10 of a compound with moments on an open d shell can be several times too narrow.", "r²SCAN+rVV10 can choose the wrong magnetic order, or give one to a crystal that really has none."], "caution": "The crystal's structure or ground state is in some doubt; see the notes after the results.", "values": {"sites": {"Au1": {"isomer_shift_mm_per_s": null, "quadrupole_splitting_mm_per_s": 6.08, "Vzz_1e21_V_per_m2": 57.3, "asymmetry": 0.07, "Vzz_axis": "at 90° to its shortest bond (to C)", "contact_hyperfine_field_T": null}, "Au2": {"isomer_shift_mm_per_s": null, "quadrupole_splitting_mm_per_s": 6.47, "Vzz_1e21_V_per_m2": 60.9, "asymmetry": 0.06, "Vzz_axis": "at 90° to its shortest bond (to C)", "contact_hyperfine_field_T": null}}}, "structure": {"cell": {"a": 6.369, "b": 8.307, "c": 10.041, "alpha": 93.4, "beta": 105.9, "gamma": 99.17}, "sites": [["Ni", "1a", 0, 0, 0], ["Au", "1f", 0.5, 0, 0.5], ["Au", "1g", 0, 0.5, 0.5], ["C", "2i", 0.0104, 0.4245, 0.6856], ["C", "2i", 0.0995, 0.7302, 0.5902], ["C", "2i", 0.3162, 0.0037, 0.3047], ["C", "2i", 0.4517, 0.224, 0.5504], ["O", "2i", 0.0144, 0.2491, 0.0331], ["O", "2i", 0.2611, 0.0282, 0.9162], ["O", "2i", 0.3971, 0.445, 0.1645], ["O", "2i", 0.4156, 0.703, 0.0024], ["N", "2i", 0.0218, 0.3827, 0.7944], ["N", "2i", 0.1555, 0.8637, 0.6429], ["N", "2i", 0.2115, 0.0056, 0.1915], ["N", "2i", 0.4265, 0.3544, 0.5809], ["H", "2i", 0.0173, 0.2975, 0.9458], ["H", "2i", 0.1475, 0.3135, 0.1025], ["H", "2i", 0.2271, -0.0043, 0.8168], ["H", "2i", 0.2681, 0.7322, 0.9741], ["H", "2i", 0.3803, 0.126, 0.9416], ["H", "2i", 0.4042, 0.6173, 0.0649], ["H", "2i", 0.4716, 0.4919, 0.2602], ["H", "2i", 0.4981, 0.3896, 0.1272]], "relaxed_in": "r²SCAN+rVV10", "starting_structure": "a measured one from the Crystallography Open Database"}, "ground_state": {"method": "r²SCAN+rVV10", "program": "dft", "energy_above_hull_meV_per_atom": 294, "magnetic_order": "ferromagnetic", "kind_of_order_is_decided_in_this_method": false}, "notes_on_the_results": {"notes": ["The parameters are for atoms at rest. Velocities are for the γ ray of 77.3 keV. The splitting has the sign of eQVzz, for the ground level's tabulated quadrupole moment Q of +547 mb (Stone, IAEA, INDC(NDS)-0833, 2021). A site's number counts its element's sites in the structure's order.", "At Au1 the isomer shift comes out as +3.85 mm/s.", "At Au1 the calculation gives a contact hyperfine field of +4.6 T, counted as positive along the crystal's net spin moment.", "At Au2 the isomer shift comes out as +3.94 mm/s.", "At Au2 the calculation gives a contact hyperfine field of +0.1 T, counted as positive along the crystal's net spin moment.", "By Löwdin's projections in the DFT code, Au1's d orbitals hold 9.07 electrons, and dxy + dx²−y² − (dxz + dyz)/2 − dz² is −0.60, with z along the axis of Vzz; Au2's d orbitals hold 9.07 electrons, and dxy + dx²−y² − (dxz + dyz)/2 − dz² is −0.60, with z along the axis of Vzz. These counts move charge from anions to cations, so they compare only between sites with like neighbours, and to about 0.03 electron. A positive imbalance makes Vzz more positive, but uneven p orbitals, which aren't counted, often outweigh it.", "The isomer shift is against a source in Pt, from the density at the nucleus by a straight line that is fitted to the measured shifts of 12 sites. It misses those by nearly a fifth of their range, so the shift isn't given as a value.", "The remaining notes are on the crystal's structure and ground state.", "Its volume ends 6% smaller than in the measured structure from which it began. The calculation leaves out thermal and zero-point expansion.", "The magnetic order is undecided, since the lowest states are too close to rank with confidence.", "The gap depends on the order: in r²SCAN+rVV10 and on the same k-points, another state, with opposed spins and no net moment, has a gap that is 0.05 eV wider."]}, "run_times": {"this_property": ["r²SCAN+rVV10 single point with electric field gradients (43 atoms, 96 k-points, spin-polarised): 62 s on 16 vCPUs (Intel Xeon).", "r²SCAN+rVV10 single point (43 atoms, 96 k-points, spin-polarised): 94 s on 16 vCPUs (AMD EPYC).", "Together these used 42 vCPU-minutes."]}}